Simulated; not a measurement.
{"material": "amorphous As₂₄Sb₂₁Ge₉Se₄₆", "nominal_atomic_percent": {"As": 24.0, "Ge": 9.0, "Sb": 21.0, "Se": 46.0}, "how_its_cells_were_made": "A learned potential (a NEP) cooled 6 melts of about 100 atoms (starting temperature 1200 K) at 0.7 K/ps, under 0.3 GPa, and another, PET-MAD, annealed them. VASP, in r²SCAN+rVV10 without spin, then relaxed each glass's atoms and volume at 0 K. The melts were cooled under a load, which was chosen to bring six trial glasses near their measured densities. So fast a quench leaves more disorder than a real glass has, and the composition may really crystallise or unmix.", "cell": "Number 2 of 6. One cell's values scatter about the glass's.", "atoms_in_the_cell": {"As": 25, "Ge": 9, "Sb": 21, "Se": 47}, "structure": {"method": "A learned potential's quench, last relaxed in r²SCAN+rVV10 by our DFT code.", "cubic_cell_side_angstrom": 14.415, "positions_angstrom": {"As": [[6.86, 10.85, 13.57], [9.03, 13.2, 0.59], [12.46, 4.0, 12.67], [4.1, 6.67, 4.16], [2.77, 4.84, 5.15], [5.65, 2.2, 11.04], [4.26, 5.8, 12.19], [11.39, 8.25, 5.57], [0.92, 6.45, 5.31], [4.33, 1.53, 8.99], [5.92, 4.58, 10.79], [11.47, 6.17, 13.44], [0.11, 9.4, 6.81], [1.95, 7.74, 7.12], [9.32, 5.89, 12.25], [14.29, 3.97, 14.31], [6.41, 0.47, 2.25], [3.86, 8.59, 5.79], [10.1, 0.13, 2.38], [5.29, 2.19, 3.68], [13.93, 14.21, 8.95], [8.2, 0.37, 3.97], [12.77, 9.45, 3.98], [12.76, 7.85, 7.65], [11.55, 0.36, 9.11]], "Ge": [[8.26, 7.44, 0.99], [4.6, 4.88, 8.79], [2.78, 12.03, 5.27], [4.96, 9.35, 12.88], [1.39, 0.47, 12.5], [0.09, 0.17, 6.54], [13.12, 11.91, 8.87], [9.51, 3.21, 9.33], [4.44, 12.57, 11.4]], "Sb": [[13.54, 5.34, 6.88], [7.91, 14.4, 11.04], [13.08, 14.12, 0.13], [1.97, 4.2, 2.64], [5.88, 10.55, 1.64], [0.26, 6.99, 11.74], [11.4, 5.63, 4.93], [13.02, 11.22, 14.08], [10.19, 10.95, 1.65], [10.76, 13.95, 6.67], [0.26, 8.09, 3.03], [7.2, 8.17, 4.45], [7.07, 3.84, 2.5], [6.78, 10.27, 8.25], [2.26, 11.18, 14.35], [5.54, 13.59, 6.56], [7.76, 6.84, 9.04], [9.56, 11.91, 11.54], [4.37, 2.15, 13.46], [1.79, 2.39, 9.11], [12.53, 3.63, 1.94]], "Se": [[8.34, 1.19, 8.75], [12.54, 6.15, 2.64], [2.12, 2.72, 12.22], [3.21, 8.64, 14.33], [0.55, 10.93, 12.43], [6.02, 7.9, 1.73], [0.57, 12.79, 5.01], [6.08, 7.38, 12.25], [2.72, 9.9, 4.09], [3.82, 10.32, 11.01], [8.94, 9.02, 13.84], [11.73, 11.54, 6.98], [12.55, 0.89, 5.38], [3.63, 12.01, 7.48], [3.34, 2.03, 2.3], [8.61, 2.74, 4.32], [4.55, 13.13, 4.16], [9.23, 3.49, 11.69], [12.26, 7.86, 11.96], [8.95, 4.87, 7.73], [8.36, 9.86, 10.23], [14.38, 2.87, 3.57], [11.32, 12.67, 3.31], [7.43, 1.97, 0.66], [6.2, 5.77, 4.95], [13.78, 4.72, 10.84], [11.74, 2.71, 8.68], [9.32, 7.44, 3.14], [8.35, 5.26, 14.41], [6.13, 12.95, 9.74], [1.87, 1.72, 6.5], [10.48, 14.17, 13.35], [2.23, 4.94, 8.93], [7.67, 12.04, 6.58], [5.23, 3.1, 7.4], [11.98, 11.24, 10.89], [0.33, 10.89, 1.68], [0.59, 10.46, 8.94], [1.54, 14.18, 0.29], [7.95, 11.15, 3.07], [0.59, 6.27, 14.24], [8.46, 8.44, 7.03], [2.49, 13.72, 10.67], [13.5, 0.45, 12.08], [5.36, 13.04, 13.48], [4.57, 4.61, 14.26], [5.23, 7.08, 8.21]]}}, "density": {"method": "The volume that VASP's r²SCAN+rVV10 gave after the learned potential's quench.", "known_error": "It was about 4% under the measured density in 32 chalcogenide glasses and films.", "g_per_cm3": 4.88}, "thermal_conductivity": {"method": "Calculated by the harmonic theory of Allen and Feldman, in r²SCAN+rVV10 without spin, by our plane-wave PAW DFT code. That relaxed the cell's atoms again at its volume, to 0.003 eV/Å, and found its force constants by perturbation theory, at 300 eV and Γ. They were interpolated to 4×4×4 wavevectors, with the long-ranged forces of the Born charges. A mode's diffusivity sums its couplings to the others by the heat flux, and we gave that sum's delta function a Gaussian's standard deviation of 0.38 meV, which is four spacings of the lower half of the modes. The modes have Bose–Einstein statistics, and the structure is frozen at every temperature. Anharmonicity, the long free paths of sound waves, any electrons' heat and a film's interfaces are left out.", "known_error": "It usually reads low, and it failed its check on changes. For about 35 chalcogenide glasses and films at room temperature, it gave a median of about 0.75 of the measured value, and 0.6 to 1.15 for eight in ten. Most bulk selenides read about 0.7, as did Ge₂Sb₂Te₅, the best-measured film, while one laboratory's films and two Te-rich glasses mostly read high. It followed the changes among bulk Ge–Ga–Se glasses, but among like tellurides it did worse than assuming none. Other temperatures are unchecked, and many such glasses soften or crystallise below 600 K.", "at_300_k_w_per_m_k": 0.139, "along_x_y_and_z_at_300_k_w_per_m_k": [0.146, 0.153, 0.117], "by_temperature_w_per_m_k": {"100 K": 0.126, "150 K": 0.133, "200 K": 0.136, "250 K": 0.138, "300 K": 0.139, "400 K": 0.14, "500 K": 0.14, "600 K": 0.14}}, "dielectric_response": {"method": "Perturbation theory in r²SCAN+rVV10 by our DFT code, on one shifted k-point, with the ions' part from the harmonic modes at Γ. One soft mode can dominate that part in a cell.", "known_error": "These weren't checked against measurements, and defect levels in a quenched cell's gap can inflate them. In 99 chalcogenide cells the electronic constant was a median 6% above that of a method in VASP, and the static one 9%.", "electronic_dielectric_constant": 9.92, "static_dielectric_constant": 18.0, "mean_born_charges_e": {"As": 0.32, "Ge": 2.64, "Sb": 2.27, "Se": -1.69}}, "run_times": ["r²SCAN+rVV10 relaxation, perturbation theory with a field and Allen–Feldman sums in our DFT code (102 atoms): 1,278 s on 16 vCPUs (AMD EPYC)."]}